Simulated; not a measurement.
{"title": "H• breaking the Ge–Ge back bond of (*Ge)₃GeBr, on Ge(111), with one Br on each top Ge atom", "sort": "a radical's attack on a back bond", "process": "chemical etching, by neutral molecules or atoms in a vacuum, with no ions, light or solvent", "equation": "(*Ge)₃GeBr + H(g) → (*Ge)₂GeHBr + *Ge•", "notation": "A star marks an atom that is bound to the rest of the solid, a dot a dangling bond, and (g) one molecule or atom in the gas.", "surface": "Ge(111), with one Br on each top Ge atom. It was made from the H-ended face, with Br in place of each H.", "molecules": ["H, hydrogen atom"], "series": [{"series": "A radical breaks one of a surface atom's bonds (the surface: Ge(111), with one Br on each top Ge atom; the site: 1; the bond: to *Ge (a back bond); the atom's end groups: Br; the atom's bonds to the solid: 3; the atom that the radical attacks: the reacting one)", "what_changes": "the etchant", "here": "H"}, {"series": "A radical breaks one of a surface atom's bonds (the etchant: H; the atom's end groups: Br; the atom's bonds to the solid: 3; the atom that the radical attacks: the reacting one; the kind of bond: one to the solid)", "what_changes": "the surface and its site, and where an atom has unlike bonds the one that breaks", "here": "Ge(111), with one Br on each top Ge atom; site 1; (*Ge)₃GeBr; bond to *Ge (a back bond)"}, {"series": "A radical breaks one of a surface atom's bonds (the etchant: H; the surface: Ge(111), with one Br on each top Ge atom; the site: 1; the atom's end groups at first: Br; the atom that the radical attacks: the reacting one; the kind of bond: one to the solid; the earlier steps' gas: Br₂)", "what_changes": "the number of earlier steps on that atom", "here": "0, (*Ge)₃GeBr, bond to *Ge (a back bond)"}, {"series": "A radical breaks one of a surface atom's bonds (the etchant: H; the surface: Ge(111), with one X on each top Ge atom; the site: 1; the bond: to *Ge (a back bond); the atom's end groups: X; the atom's bonds to the solid: 3; the atom that the radical attacks: the reacting one)", "what_changes": "the halogen X", "here": "Br"}], "method": {"slab": "The slab was cut from the bulk crystal, with 3 bilayers and an H-capped back. The lowest bilayer and its H are held. For this record DFT relaxed all but the 27 held atoms of the slab's 72 (Ge₅₄H₉Br₉), in a periodic cell of 12.00 by 12.00 Å at 120° (1.25 nm²) that is 27.5 Å high. The cell's sides and the held atoms' places were set beforehand, with our DFT code, another plane-wave PAW code.", "dft": "Plane-wave PAW DFT in VASP 6.6.1, with a cutoff of 500 eV, a 2×2 mesh of k-points shifted from Γ by 0.5 and 0.5 of a step, Gaussian smearing of 0.01 eV and a dipole correction. Each gas is one molecule in a box, at the same cutoff. The PAW datasets are VASP's Br_GW, Ge_GW, Ge_d and H_GW, whose projectors are applied in real space on slabs. Of an element's two, the one with the d shell as valence is for its atoms in the bonds that the search named, those that leave, those bound to N, O or F before the step, and a gas's. Structures were converged on r²SCAN+rVV10's own forces, to 0.045 eV/Å unless a doubt says otherwise, by our optimiser, in which a learned potential only chooses the next point. Each energy is then a single point from a fresh start, with its total moment held at a whole number. Where a closed shell on a slab had orbitals that polarise easily, or a narrow gap, a start with opposed moments was tried too, and a triplet if that won, if the gap was narrow or, in r²SCAN+rVV10, if one atom had filled and empty levels close together. A molecule with a small gap was tried at other total moments. Other methods began from r²SCAN+rVV10's moments, and on a slab kept an open shell's total. The lowest state is given, and that search can miss a lower one. The values in HSE06-D3(BJ), rev-vdW-DF2 and RPBE are such single points on r²SCAN+rVV10's structures, and not those methods' own minima or saddles. RPBE has no dispersion term, so can put a state that dispersion binds, as it does a large adsorbed molecule, far too high. Short launches in RPBE start each run, seed its spins, and print the charges of r²SCAN+rVV10's orbitals, which they then hold still. Their energies and forces, of which VASP can warn, aren't used. HSE06's exact exchange is on VASP's coarser grid (PRECFOCK = Fast), which by an estimate puts about 1% of such cases off by 0.02 to 0.05 eV, or over 10% of a small value.", "search": "Paths were searched with the potential PET-MAD (PET-MAD-S 1.6, learned from r²SCAN without spin), with D3(BJ) added. From 3 choices of reacting atoms it relaxed 80 poses with the bonds half made, tried to climb from 10 of them to saddles, and drove the bonds from 26 other starts, and found 0 paths. The lowest paths, if any, were then tried in DFT. Each saddle has a negative curvature in DFT, and was followed down on both sides. A lower path, or another reaction altogether, may exist. Any barrier between the gas and the path's start wasn't searched for in DFT. Beside those counts, a second search from 29 new starts, with another learned potential, offered DFT one further path. Paths that begin after some other reaction were refused. The lowest product was also sought by a second search, from new starts. Products with no other broken bond were also sought from every side of the bond. The searches for paths gave DFT none of this step. In a further try DFT led the etchant to the bond along 5 open lines, which PET-MAD had helped to choose. On a line, one of the etchant's atoms was held near points 0.2 Å apart while the rest relaxed roughly, and was then let go. Saddles were sought freely from the humps of any line that ended as asked. Of 5 starts, 5 gave the step's new bonds with no other change, and none took the etchant to another atom or bond. On 2 lines of the former, the saddle that was found led elsewhere. The path that is given came from that try.", "clusters": "A value “on a cluster” is the slab's in HSE06-D3(BJ), plus the named method's less HSE06-D3(BJ)'s on H16BrGe7, which is cut from each structure around the reacting atoms, with H on its 15 cut bonds. A gas is its own cluster. Those runs are PySCF's, all-electron and scalar-relativistic (X2C), with density fitting and no counterpoise correction. The functionals are in x2c-TZVPPall with added diffuse functions, and the VV10 and rVV10 terms are evaluated on densities that were converged without them. Whatever the cluster leaves out, such as most of a molecule's binding by dispersion, stays the hybrid's. As a test of the cut, the change from r²SCAN+rVV10 to HSE06-D3(BJ) in the barrier differs by 0.02 eV between cluster and slab, or 6% of that value. In six steps of deposition, ωB97M-V's values on a cluster lay a mean 0.07 eV (6%) from its values on the whole slab in our DFT code, mostly binding more, and 0.19 eV (25%) for one adsorption.", "zero_point_terms": "They are harmonic, from the vibrations of 9 atoms at and around the reacting bonds, with all the others held. DFT's are from central differences of 0.03 Å, which soften the turning of an X–H, so that a free H₂'s or HF's reads up to about 200i cm⁻¹. "}, "known_errors": ["For five abstractions of H from silanes and germane by H or Br atoms in the gas, whose measured activation energies are 0.03 to 0.22 eV, r²SCAN+rVV10 and HSE06-D3(BJ) gave no barrier, and CCSD(T) on r²SCAN+rVV10's paths was 67% too low, so all missed our mark. The highest step of one atom's removal didn't predict the measured activation energies of eight whole etches of Si and SiO₂, and missed our mark. Three of those, all by halogens or their atoms, had a stage for which no path to a stable product was found, and the other five were off by 0.8 eV on average (about 80%). These checks, and any counts of repeated searches, are from calculations in our DFT code, another code. The quickest 26 of 28 steps that were searched afresh in both codes had the same sort of outcome, though in one a search found only a part of the path. Their r²SCAN+rVV10 barriers and other energies differed by a mean 0.018 eV (under 2%), and by at most 0.05 eV but for two reaction energies (0.13 and 0.28 eV), whose searches probably found different products. The other 2 weren't compared.", "In a random 44 steps with a whole barrier, a harder search from another seed moved that by a mean 0.04 eV (3%), and lowered no highest saddle by over 0.05 eV, but in two it found only a barrier 0.3 or 0.5 eV (5 or 48%) higher. Of eight with a partial or stray path, it lowered one by 1.05 eV (75% of those barriers' mean). Of 11 with no barrier, it gave a saddle in one. ", "Energies are electronic ones, extrapolated to no smearing, with no zero-point, thermal or entropy terms and no spin–orbit coupling. They hold for this slab and coverage, and the slab's size wasn't varied for this case.", "A radical's barrier depends on the side from which it comes, and even a harder search can miss the best side. "], "doubts": ["Semilocal DFT spreads an unpaired electron too widely, which usually lowers a radical's barriers, and can remove them.", "Some of these results are doubtful; see the notes after them."], "reacting_bonds": {"mechanism_searched": "The radical binds to the reacting Ge atom, and the bond parts. An attack on the bond's other atom is another step.", "site_and_mechanism": "directly", "bonds_to_form": ["Ge46–H73"], "bonds_to_break": ["Ge46–Ge40"]}, "outcome": "One saddle was found on the path. A free etchant may well be drawn to another atom first.", "values": [{"quantity": "barrier", "definition": "The energy of the saddle less that of the path's start.", "eV": {"r²SCAN+rVV10": 0.24, "HSE06-D3(BJ)": 0.28, "rev-vdW-DF2": 0.19, "RPBE": 0.39, "ωB97M-V on a cluster": 0.3}, "agreement": "The slab's 3 methods with dispersion span 0.09 eV, or 38% of r²SCAN+rVV10's value.", "zero_point_term_to_add_eV": {"r²SCAN+rVV10": 0.02}}, {"quantity": "saddle's energy from the gas", "definition": "The energy of the saddle less that of the reactants apart. It's negative where the saddle lies below the gas's level.", "eV": {"r²SCAN+rVV10": 0.16, "HSE06-D3(BJ)": 0.25, "rev-vdW-DF2": 0.1, "RPBE": 0.45, "ωB97M-V on a cluster": 0.3}, "agreement": "The slab's 3 methods with dispersion agree on the sign, and span 0.15 eV, or 94% of r²SCAN+rVV10's value. RPBE, without dispersion, has the same sign as r²SCAN+rVV10.", "zero_point_term_to_add_eV": {"r²SCAN+rVV10": 0.05}}, {"quantity": "reverse barrier", "definition": "The energy of the saddle less that of the path's end.", "eV": {"r²SCAN+rVV10": 0.8, "HSE06-D3(BJ)": 0.76, "rev-vdW-DF2": 1.01, "RPBE": 0.95, "ωB97M-V on a cluster": null}, "agreement": "The slab's 3 methods with dispersion span 0.25 eV, or 31% of r²SCAN+rVV10's value.", "zero_point_term_to_add_eV": {"r²SCAN+rVV10": -0.15}}, {"quantity": "largest rise", "definition": "Each method's own largest rise from one state to a later one, between the reactants and the products, among the states that it calculated. In r²SCAN+rVV10 it's from the path's start to the saddle.", "eV": {"r²SCAN+rVV10": 0.24, "HSE06-D3(BJ)": 0.28, "rev-vdW-DF2": 0.19, "RPBE": 0.45, "ωB97M-V on a cluster": 0.3}, "agreement": "The slab's 3 methods with dispersion span 0.09 eV, or 38% of r²SCAN+rVV10's value.", "zero_point_term_to_add_eV": {"r²SCAN+rVV10": 0.02}}, {"quantity": "adsorption energy", "definition": "The energy of the path's start less that of the reactants apart. It's negative where the gas binds, before it reacts. Only places near the reacting sites were searched.", "eV": {"r²SCAN+rVV10": -0.08, "HSE06-D3(BJ)": -0.03, "rev-vdW-DF2": -0.09, "RPBE": 0.07, "ωB97M-V on a cluster": 0.01}, "agreement": "The slab's 3 methods with dispersion agree on the sign, and span 0.06 eV. RPBE, without dispersion, has the opposite sign to r²SCAN+rVV10.", "zero_point_term_to_add_eV": {"r²SCAN+rVV10": 0.02}}, {"quantity": "reaction energy", "definition": "The energy of the path's end less that of the reactants apart. It's negative where the step releases energy. The product is the minimum in which this path ends, and may not be the lowest.", "eV": {"r²SCAN+rVV10": -0.64, "HSE06-D3(BJ)": -0.51, "rev-vdW-DF2": -0.91, "RPBE": -0.49, "ωB97M-V on a cluster": null}, "agreement": "The slab's 3 methods with dispersion agree on the sign, and span 0.40 eV, or 62% of r²SCAN+rVV10's value. RPBE, without dispersion, has the same sign as r²SCAN+rVV10.", "zero_point_term_to_add_eV": {"r²SCAN+rVV10": 0.19}}], "rate_constants": {"about": "log₁₀ of rates in s⁻¹ over one saddle at one site, by harmonic transition-state theory. Each takes its method's energies, and r²SCAN+rVV10's quantum vibrations of the atoms that the zero-point terms cover, with those under 50 cm⁻¹ raised to that. The spread is that of the methods with dispersion. It isn't the whole error, since tunnelling, other paths, anharmonic motion and the other atoms' entropy are left out. None is given where a barrier is too low for the theory, or from a molecule that the method binds by under 3kT. They haven't been checked against measurements, and aren't rates of growth or etching.", "tables": [{"of": "From the gas over the saddle. It's for a free site and an ideal gas at 1 Torr, and holds while adsorbed molecules mostly desorb again. None is given where they would mostly fill the site.", "rates": [{"celsius": 25, "log10_per_second": {"r²SCAN+rVV10": 2.1, "HSE06-D3(BJ)": 0.5, "rev-vdW-DF2": 3.0, "RPBE": -2.9, "ωB97M-V on a cluster": -0.3}, "spread_in_decades": 3.3}, {"celsius": 250, "log10_per_second": {"r²SCAN+rVV10": 3.5, "HSE06-D3(BJ)": 2.6, "rev-vdW-DF2": 4.0, "RPBE": 0.6, "ωB97M-V on a cluster": 2.1}, "spread_in_decades": 1.9}, {"celsius": 600, "log10_per_second": {"r²SCAN+rVV10": 4.2, "HSE06-D3(BJ)": 3.7, "rev-vdW-DF2": 4.5, "RPBE": 2.5, "ωB97M-V on a cluster": 3.4}, "spread_in_decades": 1.1}]}, {"of": "Backwards from the path's end over the saddle.", "rates": [{"celsius": 25, "log10_per_second": {"r²SCAN+rVV10": 1.4, "HSE06-D3(BJ)": 2.0, "rev-vdW-DF2": -2.2, "RPBE": -1.1}, "spread_in_decades": 4.2}, {"celsius": 250, "log10_per_second": {"r²SCAN+rVV10": 6.4, "HSE06-D3(BJ)": 6.7, "rev-vdW-DF2": 4.3, "RPBE": 4.9}, "spread_in_decades": 2.4}, {"celsius": 600, "log10_per_second": {"r²SCAN+rVV10": 9.1, "HSE06-D3(BJ)": 9.3, "rev-vdW-DF2": 7.9, "RPBE": 8.3}, "spread_in_decades": 1.4}]}]}, "notes": ["A separate search over sites and conformers found no product of this equation alone that lies more than 0.05 eV below this path's.", "ωB97M-V on a cluster gave no energy for the path's end. A closed shell or a doublet on the cluster can't stand for the slab's spin.", "HSE06-D3(BJ)'s values, and any that build on them, are less sure for the path's end, where r²SCAN+rVV10's gap is under 0.3 eV, since exact exchange on so few k-points can open a false gap."], "states": {"about": "All of these are r²SCAN+rVV10's, unless a key names another method. An atom's number is its place in the cell, and a bonded neighbour is any atom within about 1.3 times the sum of the covalent radii, which at a saddle can be a mere contact. Energies count from the surface before the step, with any arriving gas far away. An imaginary wavenumber is from DFT's curvature along a direction that the optimiser's model gave, so its size is roughly a lower limit. Stiff vibrations are the harmonic ones above 1300 cm⁻¹, of the atoms around the reacting bonds alone. An atom's moment is that within its Voronoi cell. A slab's gap and edges are those of the whole thin slab at its k-points, surface states and underside included, so they aren't the material's own. Those points omit Γ, so they can overstate even the slab's gap, and serve only to compare states. The dipole is the whole cell's, and is positive where its positive end is on top. Bader's charges are left out where their basins were doubtful, and on a slab with covalent bonds between like atoms, where their signs can mislead. Hirshfeld's are on another scale, and are usually several times smaller. ", "in_order": [{"state": "the surface before the step", "is": "a minimum", "lengths_Å": {"Ge46–Ge40": 2.44}, "bonded_neighbours_Å": {"Ge40": "Ge46 2.44, Ge50 2.44, Ge49 2.44, Ge31 2.45", "Ge46": "Br64 2.31, Ge40 2.44, Ge39 2.44, Ge37 2.44"}, "hirshfeld_charges_e": {"Ge40": -0.01, "Ge46": 0.09}, "gap_eV": {"r²SCAN+rVV10": 1.31, "HSE06-D3(BJ)": 1.68}, "band_edges_from_the_vacuum_eV": {"r²SCAN+rVV10": {"highest_filled": -5.82, "lowest_empty": -4.51}, "HSE06-D3(BJ)": {"highest_filled": -6.07, "lowest_empty": -4.39}}, "dipole_e_Å": -0.88}, {"state": "the arriving gas", "is": "an atom of H", "bonded_neighbours_Å": {"H73": "none"}, "hirshfeld_charges_e": {"H73": 0.0}, "moments_muB": {"molecule": 1.0, "H73": 1.0}}, {"state": "the path's start", "is": "a minimum", "energy_eV": -0.08, "lengths_Å": {"Ge46–H73": 4.93, "Ge46–Ge40": 2.44}, "bonded_neighbours_Å": {"Ge40": "Ge46 2.44, Ge50 2.44, Ge49 2.44, Ge31 2.45", "Ge46": "Br64 2.31, Ge40 2.44, Ge39 2.44, Ge37 2.44", "H73": "none"}, "hirshfeld_charges_e": {"Ge40": -0.01, "Ge46": 0.09, "H73": -0.02}, "moments_muB": {"cell": 1.0, "H73": 0.94}, "gap_eV": {"r²SCAN+rVV10": 1.31, "HSE06-D3(BJ)": 1.67}, "dipole_e_Å": -0.91}, {"state": "the saddle", "is": "a saddle", "energy_eV": 0.16, "lengths_Å": {"Ge46–H73": 3.5, "Ge46–Ge40": 2.43}, "angles_deg": {"Ge40–Ge46–H73": 152}, "imaginary_wavenumber_per_cm": 384, "bonded_neighbours_Å": {"Ge40": "Ge46 2.43, Ge50 2.44, Ge49 2.44, Ge31 2.44", "Ge46": "Br64 2.31, Ge40 2.43, Ge39 2.44, Ge37 2.44", "H73": "none"}, "hirshfeld_charges_e": {"Ge40": -0.01, "Ge46": 0.09, "H73": -0.07}, "moments_muB": {"cell": 1.0, "H73": 0.78}, "gap_eV": {"r²SCAN+rVV10": 0.96, "HSE06-D3(BJ)": 1.57}, "dipole_e_Å": -0.89}, {"state": "the path's end", "is": "a minimum", "energy_eV": -0.64, "lengths_Å": {"Ge46–H73": 1.54, "Ge46–Ge40": 3.15}, "stiff_vibrations_per_cm": [2066], "bonded_neighbours_Å": {"Ge40": "Ge50 2.45, Ge49 2.45, Ge31 2.47", "Ge46": "H73 1.54, Br64 2.31, Ge39 2.44, Ge37 2.44", "H73": "Ge46 1.54"}, "hirshfeld_charges_e": {"Ge40": 0.01, "Ge46": 0.1, "H73": -0.08}, "moments_muB": {"cell": 1.0, "Ge40": 0.38}, "gap_eV": {"r²SCAN+rVV10": 0.06, "HSE06-D3(BJ)": 0.32}, "dipole_e_Å": -0.87}]}, "structures": {"about": "Positions in Å of the reacting groups and the atoms that hold them, with the vacuum along +z. The minima and saddles are r²SCAN+rVV10's. The slab is periodic in its plane, so two bonded atoms may be printed a cell apart.", "the path's start": "Ge31 6.00 8.08 11.62; Ge37 2.00 8.08 14.07; Ge39 4.00 4.62 14.07; Ge40 6.00 8.08 14.07; Ge46 4.00 6.93 14.86; Ge49 8.00 6.93 14.86; Ge50 6.00 10.39 14.86; Br64 4.01 6.92 17.17; H73 1.89 5.73 19.15", "the saddle": "Ge31 6.00 8.08 11.61; Ge37 2.00 8.08 14.09; Ge39 4.00 4.62 14.09; Ge40 6.01 8.08 14.05; Ge46 4.02 6.93 14.85; Ge49 8.00 6.92 14.85; Ge50 6.00 10.38 14.85; Br64 4.20 7.04 17.15; H73 1.98 5.69 17.41", "the path's end": "Ge31 6.01 8.08 11.67; Ge37 1.96 8.10 14.08; Ge39 3.99 4.55 14.08; Ge40 5.81 7.96 14.12; Ge46 3.30 6.51 15.35; Ge49 7.90 6.91 14.86; Ge50 5.94 10.30 14.86; Br64 4.59 7.25 17.12; H73 2.17 5.86 16.16"}, "notes_on_the_results": {"doubts": ["At the saddle none of the step's own bonds is clearly forming or breaking: each is either well beyond a bond's length or little changed by the unstable mode, in which H73 moves most. So it's either a very loose saddle or that of another motion on the way, such as a group's turning. Values that rest on it are this path's, and a better path may lie lower."]}, "run_times": ["search for the step's paths with the learned potential PET-MAD and D3(BJ), 2 runs (73 atoms): 1,714 to 2,639 s each on 16 vCPUs (AMD EPYC).", "starts for a second search with the learned potential PET-MAD and D3(BJ), 2 runs (73 atoms): 82 to 99 s each on 8 vCPUs (AMD EPYC, Intel Xeon).", "searches for saddles and their ends with a learned potential, and not DFT, 2 runs (73 atoms): 41 to 60 s each on one shared H100.", "single points on a second search's paths with the learned potential PET-MAD and D3(BJ), 2 runs (73 atoms): 25 to 43 s each on 4 vCPUs (AMD EPYC).", "search for the lowest product with the learned potential PET-MAD and D3(BJ), 2 runs (73 atoms): 155 to 191 s each on 16 vCPUs (AMD EPYC).", "search for open lines to the bond with the learned potential PET-MAD and D3(BJ) (73 atoms): 201 s on 16 vCPUs (AMD EPYC).", "first guesses at the step's saddles with the learned potential PET-MAD and D3(BJ) (73 atoms): 178 s on 16 vCPUs (AMD EPYC).", "relaxations with a learned potential, and not DFT (73 atoms): 17 s on one shared H100.", "checks of the proposed structures with the learned potential PET-MAD and D3(BJ) (73 atoms): 13 s on 8 vCPUs (AMD EPYC).", "search for an intact product with the learned potential PET-MAD and D3(BJ) (73 atoms): 264 s on 16 vCPUs (AMD EPYC).", "single points of a molecule or a capped cluster in HSE06-D3(BJ), ωB97M-V, r²SCAN+rVV10, in a triple-zeta basis, in PySCF, 3 runs (23 to 24 atoms): 322 to 690 s each on 16 vCPUs (AMD EPYC, Intel Xeon).", "single points of a molecule or a capped cluster in HSE06-D3(BJ), ωB97M-V, r²SCAN+rVV10, in a triple-zeta basis, in PySCF (1 atoms): 7 s on 8 vCPUs (Intel Xeon)."]}